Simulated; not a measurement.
{"step": "Si• + H₂O → Si–OH + H", "site": "a dangling bond on Si, backed by three Si", "place": "1.0 Å into the Si from interface 2, Si(001) under Si₂N₂O", "stack": "Si₂N₂O on Si(001)", "series": ["a molecule that passivates one dangling bond and frees an H atom (at H120, a dangling bond on Si, backed by three Si) in a stack of Si₂N₂O on Si(001), by the molecule", "the step X• + H₂O → X–OH + H (X is the site's own atom), at the dangling bonds in a stack of Si₂N₂O on Si(001)"], "model": "The clean cell has 244 atoms and is 11.5 × 11.5 Å in the plane. It repeats 18 Å of Si and 10 Å of amorphous Si₂N₂O, with no vacuum. In the plane the Si has r²SCAN's lattice constant (a = 5.444 Å). The film is one small, fully bonded network of about 2.9 g/cm³, which stands in for the glass. The channel's atoms with one, two and three bonds to O or N number 2, 6 and 1 at interface 1, and 2, 6 and 1 at interface 2. The cell is one of 48 networks that were annealed by switching bonds under a model of springs, with eight H atoms on chosen sorts of site. The learned potential PET-MAD relaxed the lowest, and r²SCAN chose among eight for a low energy, a clean gap, a small field in the channel and a usual density. The first choice broke bonds as it aged, and this is a later one. The cell was aged until 47 anneals and pushes with PET-MAD proposed nothing that r²SCAN put 0.01 eV lower. r²SCAN then relaxed its atoms and its period. A real interface has many local structures, and this is only one.", "method": "Plane-wave PAW DFT in our DFT code, with waves that fade out about a cutoff of 510 eV and end at 561, the one k-point (¼, ¼, ¼) and 0.01 eV of Gaussian smearing. A model of springs sketched routes for this step, with its possible partners and the sides from which they meet. PET-MAD and another learned potential followed those, and proposed 4 routes. The meta-GGA r²SCAN took a single point at each one's top, and relaxed the ends of each, with all atoms free in a fixed lattice. It ran a climbing-image nudged elastic band of five inner images on 2 of them, and the one with about the lowest top is given, with a preference for the named bonds and for low ends. The screened hybrid HSE06 then relaxed that route's ends and band again. The values in the double range-separated hybrid HISS and the long-range corrected hybrid LC-ωPBE are single points on HSE06's structures. The values in r²SCAN+rVV10 and the GGA RPBE are single points on r²SCAN's structures. The periodic images of each stage's fitted dipole are removed by this study's own model of layered dielectrics. Every functional's start, top and end were solved with a search for lower electronic states. This is one step at one site of one model, and another mechanism can be lower. The energies have no vibrations, tunnelling or temperature.", "known_errors": "Against 10 measured activation energies of H₂'s reaction with dangling bonds and of the H's loss, with zero-point terms, HSE06 was 0.35 eV off on average (16% of their size). That missed our marks, but beat predicting no change between like cases. The others' mean misses were: HISS 0.36 eV (17%), r²SCAN 0.39 eV (18%). At the Si and Ge of a channel, its barriers counted from H₂ in the gas were on average 0.33 eV too low (21%), and its energies to free an H atom 0.48 eV too high (18%). Some of the measured barriers count from H₂ dissolved in the oxide, which could move that first error by 0.1 eV (6%) either way. Those are all in Si, SiGe, SiC or SiO₂, and no other material's, passivant's or step's energy was checked. In 162 cases drawn at random, a wider search from another seed found a top over 0.1 eV lower in r²SCAN for 11, by up to 1.05 eV (65% of its barrier). In 124 cases, VASP's r²SCAN barrier on the same structures differed by 0.01 eV on average (0.9%). A site alone was relaxed once from the clean stack's structure, with no search for lower forms. ", "notes": ["In HSE06 and r²SCAN the step between the relaxed ends differs from its name, as Si8–Si16 also breaks and Si8–O245 is bonded at both ends.", "In HSE06 and r²SCAN the H that is given off ends bonded to Si8, and not as a free atom.", "In HSE06, HISS, LC-ωPBE, r²SCAN, r²SCAN+rVV10 and RPBE the start has an electron in the stack's own bands, or on atoms further from the site. Its energy then may depend on this thin cell, so no barrier or reaction energy uses it."], "conventions": "The reaction energy is the end's less the start's. Each is this route's own local minimum, with the reactants or the products side by side, and their lowest form can lie well under it. Atoms keep their numbers in the clean stack, but for added ones and the site's own H, which follow those, and z runs across the layers. Each near atom is given in one periodic image, so a bond may cross the cell's edge. An IAO charge is an atom's charge in our DFT code's intrinsic atomic orbitals.", "bonds_in_HSE06": {"broken": ["Si8–Si16", "O245–H247"], "formed": ["Si8–H247"]}, "reverse_barrier_eV": {"HSE06": 1.29, "HISS": 1.58, "LC-ωPBE": 1.59, "r²SCAN": 1.24, "r²SCAN+rVV10": 1.22, "RPBE": 1.02}, "eV over the neutral dangling bond alone and H₂O in the gas": {"top": {"HSE06": 1.46, "HISS": 1.6, "LC-ωPBE": 1.58, "r²SCAN": 1.13, "r²SCAN+rVV10": 0.9, "RPBE": 1.77}, "end": {"HSE06": 0.16, "HISS": 0.02, "LC-ωPBE": -0.01, "r²SCAN": -0.11, "r²SCAN+rVV10": -0.32, "RPBE": 0.75}}, "paths": {"HSE06": {"distance_along_it_angstrom": [0.0, 0.88, 1.6, 2.21, 2.83, 3.75, 4.63], "uncorrected_energy_eV": [0.0, 0.18, 1.06, 1.17, 0.64, 0.53, -0.14], "lengths_angstrom": {"Si8–Si16": [2.36, 2.35, 2.36, 2.36, 2.37, 3.05, 3.25], "Si8–O245": [1.79, 1.84, 1.7, 1.65, 1.64, 1.63, 1.64], "Si8–H247": [2.47, 2.39, 2.5, 2.9, 2.75, 1.72, 1.49], "O245–H247": [1.0, 0.97, 1.37, 2.06, 2.45, 2.46, 2.52]}}, "r²SCAN": {"distance_along_it_angstrom": [0.0, 0.79, 1.52, 2.31, 3.08, 3.93, 4.87], "uncorrected_energy_eV": [0.0, 0.14, 1.0, 0.44, 0.33, 0.45, -0.25], "lengths_angstrom": {"Si8–Si16": [2.36, 2.35, 2.36, 2.37, 2.37, 2.78, 3.24], "Si8–O245": [1.79, 1.82, 1.74, 1.63, 1.64, 1.65, 1.64], "Si8–H247": [2.47, 2.39, 2.4, 2.87, 2.69, 1.73, 1.49], "O245–H247": [1.01, 0.97, 1.19, 2.14, 2.46, 2.4, 2.52]}}}, "hydrogen's_vibrations_in_r²SCAN": {"moving_atoms_with_all_others_held": ["H247"], "harmonic_modes_per_cm": {"start": [904, 1262, 2778], "top": ["879i", 945, 1024], "end": [719, 799, 2140]}, "zero_point_energy_to_add_eV": {"barrier": {"H": -0.184, "D": -0.13}, "reverse_barrier": {"H": -0.105, "D": -0.074}, "reaction_energy": {"H": -0.08, "D": -0.056}}}, "rates": {"about": "Estimates as (kT/h) exp(−barrier/kT), with any zero-point term above, and with no entropy or tunnelling. They are for atoms that already lie as at that end, so the supply of a reactant isn't in them. A barrier under 0.15 eV has none, nor has a path with no top between its ends, or an end that is held or that lies over a dip. The isotope ratio is from the harmonic partition functions of the modes above. An error of 0.1 eV is a factor of 18 at 125 °C, and of 6 at 400 °C.", "reverse at 125 °C": {"log10_per_second": {"HSE06": -2.1, "HISS": -5.8, "LC-ωPBE": -5.9, "r²SCAN": -1.4, "r²SCAN+rVV10": -1.2, "RPBE": 1.3}, "spread_in_decades": 7.2, "rate_over_that_with_D_for_every_moving_H": 2.6}, "reverse at 400 °C": {"log10_per_second": {"HSE06": 4.3, "HISS": 2.1, "LC-ωPBE": 2.0, "r²SCAN": 4.6, "r²SCAN+rVV10": 4.8, "RPBE": 6.3}, "spread_in_decades": 4.3, "rate_over_that_with_D_for_every_moving_H": 1.9}}, "electrons_in_HSE06": {"gap of Si, eV": 1.13, "start": {"iao_charges": {"O245": -0.69, "H246": 0.4, "H247": 0.39, "Si8": 0.36}, "hirshfeld_spins": {"Si8": 0.08, "Si7": 0.04, "Si17": 0.04, "Si2": 0.03}}, "top": {"iao_charges": {"O245": -0.78, "H246": 0.38, "H247": -0.07, "Si8": 0.55}, "hirshfeld_spins": {"H247": 0.23, "Si192": 0.1, "O245": 0.09, "N152": 0.06}, "localised orbitals over the valence edge of Si": [{"eV": -0.18, "spin": "down", "filling": 0.0, "largest_shares": {"H247": 0.31, "O245": 0.07, "N152": 0.06, "N160": 0.06}}]}, "end": {"iao_charges": {"O245": -0.82, "H246": 0.38, "H247": -0.15, "Si8": 0.61}, "hirshfeld_spins": {"Si16": 0.46}, "localised orbitals over the valence edge of Si": [{"eV": 0.15, "spin": "up", "filling": 1.0, "largest_shares": {"Si16": 0.35}}]}}, "ends_in_HSE06": {"start": [{"atom": "O245", "bonds_angstrom": {"H247": 0.999, "H246": 1.014, "Si8": 1.789}, "bond_angles_degrees": [115.1, 121.1, 121.8]}, {"atom": "H246", "bonds_angstrom": {"O245": 1.014}}, {"atom": "H247", "bonds_angstrom": {"O245": 0.999}}, {"atom": "Si8", "bonds_angstrom": {"O245": 1.789, "Si17": 2.353, "Si16": 2.358, "Si2": 2.396}, "bond_angles_degrees": [91.1, 107.0, 109.8, 114.9, 116.1, 116.6]}], "end": [{"atom": "O245", "bonds_angstrom": {"H246": 0.976, "Si8": 1.642}, "bond_angles_degrees": [118.9]}, {"atom": "H246", "bonds_angstrom": {"O245": 0.976}}, {"atom": "H247", "bonds_angstrom": {"Si8": 1.495}}, {"atom": "Si8", "bonds_angstrom": {"H247": 1.495, "O245": 1.642, "Si17": 2.348, "Si2": 2.349}, "bond_angles_degrees": [90.9, 98.0, 107.0, 115.8, 116.9, 120.8]}]}, "near_atoms_in_HSE06_angstrom": {"start": {"H247": [-1.44, 0.48, 0.33], "Si192": [1.67, -0.09, -0.73], "O245": [-1.01, 1.17, 0.9], "N152": [0.81, -1.53, -0.72], "N144": [2.16, 0.59, 0.78], "N160": [1.02, 1.15, -1.76], "H246": [-0.92, 2.09, 0.48], "O244": [-2.51, -0.33, -0.4], "N149": [-0.87, -0.57, -2.66], "Si8": [-0.79, 0.93, 2.66], "Si194": [0.95, -2.67, 0.65], "Si2": [1.59, 0.88, 2.42], "Si205": [-2.2, -1.14, -1.81], "N130": [-0.61, -3.1, 1.08], "O242": [-1.06, 3.37, -0.33], "Si208": [-3.8, 0.66, -0.06], "N150": [-1.67, 2.05, -2.73], "Si181": [-2.26, 2.98, -1.41], "O226": [-3.39, 2.12, -0.59], "Si7": [-1.96, -2.96, 2.17], "Si17": [-1.8, -1.01, 3.53], "O240": [-4.11, 0.67, 1.5], "Si214": [-0.44, 4.94, -0.08], "Si16": [-1.69, 2.84, 3.72], "N154": [-0.13, 4.87, 1.59], "Si20": [0.06, -1.06, 5.04], "Si9": [-1.76, 4.79, 2.43], "Si19": [0.21, 2.9, 5.07], "N142": [-3.25, 4.75, 1.38]}, "top, those over 0.1 Å from the start": {"H247": [0.0, 0.0, 0.0], "Si192": [1.5, -0.11, -0.68], "O245": [-1.33, 1.22, 1.0], "N152": [1.03, -1.8, -0.95], "H246": [-1.01, 2.07, 0.63], "O244": [-2.57, -0.48, -0.39], "Si8": [-0.93, 0.98, 2.57], "Si208": [-3.69, 0.64, -0.03]}, "end, those over 0.1 Å from the start": {"H247": [-0.41, -0.56, 1.01], "O245": [-1.58, 1.64, 1.42], "N152": [0.97, -1.67, -0.85], "H246": [-1.13, 2.29, 0.85], "Si8": [-0.7, 0.43, 2.09], "Si208": [-3.69, 0.67, -0.02], "Si16": [-1.8, 2.95, 3.82]}}, "other_routes_in_r²SCAN": ["Its top lies 0.24 eV over the given one's, and in it Si8–O245 doesn't change as named."], "run_times": ["r²SCAN relaxation in our DFT code (244 atoms): 43 s on 16 vCPUs (AMD EPYC).", "r²SCAN single point with a search for lower states in our DFT code, 5 runs (243 to 246 atoms): 87 to 556 s each on 16 vCPUs (AMD EPYC, Intel Xeon).", "sketches of the reaction's routes from a model of springs: 4 s on 2 vCPUs (AMD EPYC).", "searches for saddles and their ends with a learned potential, and not DFT (246 atoms): 60 s on one shared H100.", "r²SCAN single point in our DFT code, 4 runs (246 atoms): 111 to 189 s each on 16 vCPUs (Intel Xeon).", "r²SCAN relaxation of a reaction's end in our DFT code, 9 runs (243 to 246 atoms): 127 to 779 s each on 16 vCPUs (AMD EPYC, AMD EPYC 9755, Intel Xeon, Intel Xeon 6975P-C).", "search of the reaction's routes with the learned potential PET-MAD (246 atoms): 1,166 s on 16 vCPUs (Intel Xeon).", "r²SCAN elastic band in our DFT code, 2 runs (246 atoms): 2,916 to 5,180 s each on 16 vCPUs (AMD EPYC, Intel Xeon).", "HSE06 relaxation in our DFT code (244 atoms): 251 s on 16 vCPUs (AMD EPYC).", "HSE06 single point with a search for lower states in our DFT code (244 atoms): 364 s on 32 vCPUs (AMD EPYC).", "HSE06 relaxation of a reaction's end in our DFT code, 2 runs (246 atoms): 468 to 505 s each on 16 vCPUs (AMD EPYC).", "HSE06 elastic band in our DFT code (246 atoms): 34,719 s on 32 vCPUs (Intel Xeon).", "HSE06 single point with a search for lower states in our DFT code, 3 runs (246 atoms): 33 to 87 s each on one H100.", "HSE06 relaxation of a reaction's end in our DFT code (243 atoms): 20 s on one H200.", "HSE06 single point with a search for lower states in our DFT code (243 atoms): 26 s on one H200.", "HISS single point with a search for lower states in our DFT code, 3 runs (246 atoms): 43 to 52 s each on one H100.", "HISS single point with a search for lower states in our DFT code (244 atoms): 365 s on 32 vCPUs (AMD EPYC).", "HISS single point with a search for lower states in our DFT code (243 atoms): 43 s on one H200.", "RPBE single point with a search for lower states in our DFT code, 5 runs (243 to 246 atoms): 56 to 324 s each on 16 vCPUs (AMD EPYC, Intel Xeon).", "r²SCAN+rVV10 single point with a search for lower states in our DFT code, 5 runs (243 to 246 atoms): 101 to 430 s each on 16 vCPUs (AMD EPYC, Intel Xeon).", "LC-ωPBE single point with a search for lower states in our DFT code, 3 runs (246 atoms): 84 to 123 s each on one H100.", "LC-ωPBE single point with a search for lower states in our DFT code, 2 runs (243 to 244 atoms): 57 to 60 s each on one H200.", "r²SCAN displacements of hydrogen in our DFT code, 3 runs (246 atoms): 220 to 254 s each on 16 vCPUs (AMD EPYC)."]}